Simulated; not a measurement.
{"subject": "AlP with Si on 1.56% of the Al sites (3.8×10²⁰ cm⁻³)", "series": ["Dopants on 1.56% of the Al sites of AlP (3.8×10²⁰ cm⁻³)", "Si on Al in AlP"], "host": {"name": "AlP", "space_group": "F-43m", "conventional_vectors_ang": {"a": [5.478, 0.0, 0.0], "b": [0.0, 5.478, 0.0], "c": [0.0, 0.0, 5.478]}, "about": "Its lattice was relaxed beforehand in our DFT code, with r²SCAN.", "conduction_edge_at": "X", "valence_edge_at": "Γ"}, "cell": {"about": "One neutral dopant in a periodic cell with the undoped lattice, so the dopants form an ordered array, all of them substitutional, with no pairs, clusters or compensating defects. It doesn't show whether so much can be dissolved, or how much of it would be active in a real sample. In particular, one neutral dopant can't form a negative DX centre by taking another's electron.", "formula": "Al63P64Si", "nearest_dopants_apart_ang": 15.5, "vectors_ang": [[0.0, 10.957, 10.957], [10.957, 0.0, 10.957], [10.957, 10.957, 0.0]]}, "structure": {"method": "r²SCAN in VASP 6.6.1 (our patched build), on a k-mesh of 3×3×3, through Γ, with our own optimiser. PBEsol first relaxed 6 starts with no symmetry in a cell of 64 atoms: the dopant on its site, with its neighbours moved out or in, with a bond broken in either of two ways, and shaken. r²SCAN then relaxed the lowest few there, each with the symmetry that it nearly had, and the best once more with no symmetry and a bond stretched. The lowest, and up to three others that might be lower at this concentration, were then relaxed in this cell. A form with less symmetry is taken only if it's lower by about 0.03 eV. In r²SCAN, a dopant whose valence differs from the replaced atom's began with a moment, and unless one is given lost it, or was lower without it. A hybrid's own relaxation, which wasn't run, might trap a carrier that this leaves free.", "site": "Al site, beside 4 P", "point_group": "-43m", "keeps_the_site's_symmetry": true, "dopant's_move_ang": 0.0, "bonds_ang": ["P 2.293", "P 2.293", "P 2.293", "P 2.293"], "the_replaced_atom's_bonds_ang": ["P 2.372", "P 2.372", "P 2.372", "P 2.372"], "atoms_near_the_dopant_ang": ["Si 0.000 0.000 0.000", "P 1.324 -1.324 -1.324", "P -1.324 1.324 -1.324", "P -1.324 -1.324 1.324", "P 1.324 1.324 1.324", "Al 2.739 2.739 -0.028", "Al -2.739 -2.739 -0.028", "Al 2.739 -0.028 2.739", "Al 0.028 -2.739 2.739", "Al -2.739 -0.028 -2.739", "Al 0.028 2.739 -2.739", "Al -0.028 2.739 2.739", "Al -2.739 0.028 2.739", "Al -2.739 2.739 0.028", "Al -0.028 -2.739 -2.739", "Al 2.739 0.028 -2.739", "Al 2.739 -2.739 0.028"]}, "lattice_strain": {"method": "r²SCAN in VASP 6.6.1 (our patched build): the doped cell's stress, less the undoped cell's and corrected for the plane waves' cutoff and the forces left on its atoms, over the host's stiffness. This is the strain that would free the cell, to first order, averaged over the dopant's orientations. It includes the free carriers' own effect. The bands below are at the undoped lattice, and the gap's further change is the undoped host's under this strain, in r²SCAN.", "known_error": "Against measured lattices, for 17 dopants in Si, Ge, diamond, GaAs, GaSb and two oxides, the median error in the strain over the dopants' density was 0.25 Å³, or 9%, with every sign right, which passed our check. In those oxides, Nb's in SrTiO₃ was 1% too large, and Sn's in In₂O₃ 37% too small. It has no layered host.", "mean_linear_strain_percent": -0.098, "linear_strain_over_the_dopants'_density_ang3": -2.59, "gap's_further_change_eV": -0.005}, "bands": {"method": "Each method is a self-consistent run in VASP 6.6.1 (our patched build) on the structure above, with a Gaussian smearing of 0.08 eV and no spin–orbit coupling. Our own script unfolds its orbitals by projecting them on the host's Bloch states. A doped cell's band edge is where most of the weight of the host's edge state has gone, so the dopant's own states may lie in the gap beyond it. Where the dopant splits degenerate states, an edge or valley is the mean of those that fold onto one k-point of the cell. Changes are from the same cell with no dopant, and an edge's own shift is against the mean potential at the cores of the host's atoms beyond the dopant's neighbours. A share on an atom is that of the weight within all the atoms' spheres. Carriers count as free where over half of their orbital (or 35%, if that gives a whole number of them) lies on the host's few states nearest the edge, or nearly all on its nearest dozen, and the edge itself holds some. Two filled orbitals that share one such state evenly count as one. The plane waves reach 330 eV, with the PAW files Al_GW, P_GW and Si_GW. The undoped host's Fermi surface for that many carriers comes from fine k-meshes of its primitive cell, in the same method, at 0 K, and gives the rigid bands' values. The unfolded band's shift and slope at 2 pairs of k-points then give the values with the dopant, and those with the same carriers in a uniform background in its place. Those points lie away from the array's Bragg planes, on HSE06's surface for the nearest of 0.5, 1, 2 or 3 carriers in the cell. An ordered array also slows an orbital just by mixing in the host's states that it folds nearby, as a random alloy wouldn't. So the slope is divided by that which the same mixture of up to 14 of the nearest would have in the rigid bands. The Fermi level and the edges keep the array's repulsion between those states, except among nearly level ones, whose mean is taken. The optical mass is ne²/ε₀ωp², with ωp unscreened, so a measured plasma edge lies lower by about √ε∞. It has no enhancement by phonons. None of these functionals has the carriers' dynamical screening, which narrows a real doped crystal's gap, and only the hybrid has part of their exchange.", "known_error": "The masses missed our check against measured plasma energies: for 10 pairs of host and dopant, HSE06's median error was 32%, and the meta-GGAs' 19 to 34%. In HSE06, Mo in In₂O₃ got no mass, and counts as a miss. P in Ge was within 1%, Sn in In₂O₃ about 10% too light, C in GaAs 45% too heavy, and Nb in SrTiO₃ 65% too light. Two labs' masses for Al in ZnO themselves differ by a factor of 1.8. The rise of the absorption edge, or of the Fermi level over the valence edge, missed our check: for 10 donors in oxides and GaN, HSE06's was always above the measured one, by a median of 0.24 eV, or 82%, and the meta-GGAs' by 0.23 to 0.29 eV. It had the right order in 39 of the 41 pairs of one lab's samples that differ by over 0.05 eV. The gap's narrowing by carriers missed our check: for Si in β-Ga₂O₃ and Zn in GaAs, HSE06 gave only about 12% of that inferred from measurements, and the meta-GGAs about 5%. In our tests on F in ZnO and Al in Si, a cutoff of 620 eV with finer grids moved the meta-GGAs' change of gap, Fermi level and mass by at most 1%. For Al in 54 atoms of Si, a finer k-mesh moved HSE06's by 3%, 1% and under 1%. The array's shape matters. For 147 dopants in two shapes of cell, scaled to one concentration, r²SCAN's change of gap differed by a median of 0.012 eV (28% of it), and for one in ten by over 0.04 eV, or more than its own size. Between two shapes of cell, for 120 donors and acceptors in r²SCAN, the dopant's effect on the Fermi level differed by a median of 0.006 eV (2% of its depth), and for one in ten by over 0.04 eV (9%). Its effect on the mass differed by under 4% of the mass for nine in ten.", "HSE06, a screened hybrid": {"k_mesh": "2×2×2, through Γ", "spin": "It was run without spin.", "outcome": "Each dopant gives 1 free electron to the host's conduction band, or 3.8×10²⁰ cm⁻³.", "undoped_gap_eV": 2.286, "gap_change_eV": -0.04, "conduction_edge": {"shift_eV": -0.051, "weight_kept_percent": 98, "on_the_dopant_percent": 2.2}, "valence_edge": {"shift_eV": -0.012, "weight_kept_percent": 98, "on_the_dopant_percent": 0.1}, "free_electrons": {"with_the_dopant": {"fermi_level_above_the_conduction_edge_eV": 0.232, "fermi_level_above_the_valence_edge_eV": 2.478, "optical_mass_in_electron_masses": 0.379, "unscreened_plasma_energy_eV": 1.18}, "undoped_in_a_uniform_background": {"gap_change_eV": -0.024, "fermi_level_above_the_conduction_edge_eV": 0.245, "optical_mass_in_electron_masses": 0.369, "unscreened_plasma_energy_eV": 1.19}, "undoped_with_rigid_bands": {"fermi_level_above_the_conduction_edge_eV": 0.241, "optical_mass_in_electron_masses": 0.373, "unscreened_plasma_energy_eV": 1.19, "states_at_the_fermi_level_per_eV_cm3": 2.6e+21}}, "band_at_the_fermi_surface": {"slope_over_the_undoped_band's": 0.98, "at_each_pair_of_k_points": [0.98, 0.99], "with_only_the_seven_nearest_put_down_to_the_array": 0.98, "with_the_array's_own_slowing": 0.96, "weight_kept_percent": 96, "on_the_dopant_percent": 3.4, "mostly_in_its_shell": "p", "on_the_replaced_atom_when_undoped_percent": 0.8}}, "r²SCAN, a meta-GGA": {"k_mesh": "5×5×5, through Γ", "spin": "It was run without spin.", "outcome": "Each dopant gives 1 free electron to the host's conduction band, or 3.8×10²⁰ cm⁻³.", "undoped_gap_eV": 1.933, "gap_change_eV": -0.025, "conduction_edge": {"shift_eV": -0.037, "weight_kept_percent": 98, "on_the_dopant_percent": 2.4}, "valence_edge": {"shift_eV": -0.012, "weight_kept_percent": 98, "on_the_dopant_percent": 0.1}, "free_electrons": {"with_the_dopant": {"fermi_level_above_the_conduction_edge_eV": 0.22, "fermi_level_above_the_valence_edge_eV": 2.128, "optical_mass_in_electron_masses": 0.398, "unscreened_plasma_energy_eV": 1.15}, "undoped_in_a_uniform_background": {"gap_change_eV": -0.005, "fermi_level_above_the_conduction_edge_eV": 0.234, "optical_mass_in_electron_masses": 0.385, "unscreened_plasma_energy_eV": 1.17}, "undoped_with_rigid_bands": {"fermi_level_above_the_conduction_edge_eV": 0.234, "optical_mass_in_electron_masses": 0.385, "unscreened_plasma_energy_eV": 1.17, "states_at_the_fermi_level_per_eV_cm3": 2.7e+21}, "rigid_bands'_change_with_spin_orbit_coupling": {"fermi_level's_depth_eV": 0.0, "optical_mass_percent": 0}}, "band_at_the_fermi_surface": {"slope_over_the_undoped_band's": 0.97, "at_each_pair_of_k_points": [0.96, 0.97], "with_only_the_seven_nearest_put_down_to_the_array": 0.97, "with_the_array's_own_slowing": 0.94, "weight_kept_percent": 95, "on_the_dopant_percent": 3.9, "mostly_in_its_shell": "p", "on_the_replaced_atom_when_undoped_percent": 0.8}}, "TASK, a meta-GGA made for band gaps": {"k_mesh": "5×5×5, through Γ", "spin": "It was run without spin.", "outcome": "Each dopant gives 1 free electron to the host's conduction band, or 3.8×10²⁰ cm⁻³.", "undoped_gap_eV": 2.491, "gap_change_eV": -0.048, "conduction_edge": {"shift_eV": -0.06, "weight_kept_percent": 98, "on_the_dopant_percent": 2.7}, "valence_edge": {"shift_eV": -0.011, "weight_kept_percent": 98, "on_the_dopant_percent": 0.1}, "free_electrons": {"with_the_dopant": {"fermi_level_above_the_conduction_edge_eV": 0.229, "fermi_level_above_the_valence_edge_eV": 2.672, "optical_mass_in_electron_masses": 0.385, "unscreened_plasma_energy_eV": 1.17}, "undoped_in_a_uniform_background": {"gap_change_eV": -0.026, "fermi_level_above_the_conduction_edge_eV": 0.247, "optical_mass_in_electron_masses": 0.369, "unscreened_plasma_energy_eV": 1.19}, "undoped_with_rigid_bands": {"fermi_level_above_the_conduction_edge_eV": 0.245, "optical_mass_in_electron_masses": 0.372, "unscreened_plasma_energy_eV": 1.19, "states_at_the_fermi_level_per_eV_cm3": 2.5e+21}}, "band_at_the_fermi_surface": {"slope_over_the_undoped_band's": 0.97, "at_each_pair_of_k_points": [0.96, 0.97], "with_only_the_seven_nearest_put_down_to_the_array": 0.96, "with_the_array's_own_slowing": 0.94, "weight_kept_percent": 94, "on_the_dopant_percent": 4.4, "mostly_in_its_shell": "p", "on_the_replaced_atom_when_undoped_percent": 0.8}}, "LAK, a meta-GGA made for gaps and bonding": {"k_mesh": "5×5×5, through Γ", "spin": "It was run without spin.", "outcome": "Each dopant gives 1 free electron to the host's conduction band, or 3.8×10²⁰ cm⁻³.", "undoped_gap_eV": 2.399, "gap_change_eV": -0.029, "conduction_edge": {"shift_eV": -0.042, "weight_kept_percent": 97, "on_the_dopant_percent": 3.0}, "valence_edge": {"shift_eV": -0.013, "weight_kept_percent": 98, "on_the_dopant_percent": 0.1}, "free_electrons": {"with_the_dopant": {"fermi_level_above_the_conduction_edge_eV": 0.195, "fermi_level_above_the_valence_edge_eV": 2.565, "optical_mass_in_electron_masses": 0.437, "unscreened_plasma_energy_eV": 1.1}, "undoped_in_a_uniform_background": {"gap_change_eV": -0.001, "fermi_level_above_the_conduction_edge_eV": 0.214, "optical_mass_in_electron_masses": 0.417, "unscreened_plasma_energy_eV": 1.12}, "undoped_with_rigid_bands": {"fermi_level_above_the_conduction_edge_eV": 0.214, "optical_mass_in_electron_masses": 0.417, "unscreened_plasma_energy_eV": 1.12, "states_at_the_fermi_level_per_eV_cm3": 2.9e+21}}, "band_at_the_fermi_surface": {"slope_over_the_undoped_band's": 0.96, "at_each_pair_of_k_points": [0.95, 0.96], "with_only_the_seven_nearest_put_down_to_the_array": 0.95, "with_the_array's_own_slowing": 0.92, "weight_kept_percent": 92, "on_the_dopant_percent": 4.7, "mostly_in_its_shell": "p", "on_the_replaced_atom_when_undoped_percent": 0.9}}, "agreement": "The methods agree on the number of free carriers. At the undoped lattice the gap narrows in HSE06, r²SCAN, TASK and LAK. Against the rigid bands', the optical mass changes by no more than 8% in HSE06, r²SCAN, TASK and LAK."}, "run_times": ["PBEsol relaxation of a doped cell in VASP, 6 runs (64 atoms): 160 to 307 s each on 8 vCPUs (AMD EPYC, Intel Xeon).", "r²SCAN relaxation of a doped cell in VASP (64 atoms): 355 s on 16 vCPUs (Intel Xeon).", "r²SCAN relaxation of a doped cell in VASP, 2 runs (64 to 128 atoms): 926 to 984 s each on 32 vCPUs (AMD EPYC).", "r²SCAN bands of the doped cell in VASP (128 atoms): 2,101 s on 32 vCPUs (AMD EPYC).", "r²SCAN stress of the doped cell in VASP (128 atoms): 4,738 s on 32 vCPUs (Intel Xeon).", "r²SCAN stress of the undoped cell in VASP (128 atoms): 2,058 s on 32 vCPUs (AMD EPYC).", "r²SCAN bands of the undoped cell in VASP (128 atoms): 1,629 s on 32 vCPUs (AMD EPYC).", "r²SCAN bands of the undoped cell with carriers in a uniform background in VASP (128 atoms): 1,383 s on 32 vCPUs (Intel Xeon).", "TASK bands of the doped cell in VASP (128 atoms): 1,478 s on 32 vCPUs (AMD EPYC).", "TASK bands of the undoped cell in VASP (128 atoms): 1,895 s on 32 vCPUs (AMD EPYC).", "TASK bands of the undoped cell with carriers in a uniform background in VASP (128 atoms): 1,611 s on 32 vCPUs (AMD EPYC).", "LAK bands of the doped cell in VASP (128 atoms): 808 s on 32 vCPUs (Intel Xeon).", "LAK bands of the undoped cell in VASP (128 atoms): 1,322 s on 32 vCPUs (AMD EPYC).", "LAK bands of the undoped cell with carriers in a uniform background in VASP (128 atoms): 1,310 s on 32 vCPUs (Intel Xeon).", "HSE06 bands of the doped cell in VASP (128 atoms): 8,390 s on 32 vCPUs (AMD EPYC).", "HSE06 bands of the undoped cell in VASP (128 atoms): 6,559 s on 32 vCPUs (Intel Xeon).", "HSE06 bands of the undoped cell with carriers in a uniform background in VASP (128 atoms): 8,983 s on 32 vCPUs (AMD EPYC)."]}